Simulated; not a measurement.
{"series": "Core levels after adsorption of SiH2(NHtBu)2 on β-Si₃N₄(0001)", "what_changes": "how the surface is ended", "about": "These values are gathered from the members' own records, and the series may have further members that aren't given here. A pair of members is compared in the methods that have both. The methods disagree on it if two put it in opposite orders, each by more than any stated margin, and it's otherwise too close to tell if one is within that margin. Signs are counted likewise. A percentage is null where the mean size is within the margin. Agreement between methods doesn't show that they're right.", "quantities": [{"quantity": "Si 2p3/2 binding energy from the clean face's vacuum level, in eV", "methods_and_checks": ["Plane-wave PAW DFT in VASP 6.6.1, as the difference of total energies with and without a core hole, corrected on a surface for the hole's periodic images. Each functional takes the same structure, which r²SCAN+rVV10 in our DFT code relaxed, mostly from a learned potential's proposal. Each element's binding energies are tied to one measured line, so the functionals' agreement on their size shows little, and it's their changes between members that test them. The runs have a frozen core, and on our test molecules r²SCAN's 2p shifts of Al, Si, P and S were on average 6 to 7% larger than all-electron PySCF's, by up to 0.6 eV, and some metals' were off by as large a share or more. A small shift whose initial- and final-state parts nearly cancel can be off by a larger one. A member with unlike atoms of an element gives the sort that its note names. Unless the quantity names an element, that atom can be of another element from one member to the next, as the one that binds comes first. Outside metals each face has its own zero, its vacuum level, so a change of binding energy between faces includes that of their potentials, and spectra wouldn't show it as it stands. Members can differ in their site and coverage, and their own records have the known errors."], "members": [{"member": "bare β-Si₃N₄(0001)", "note": "2p3/2 of Si in SiH2(NHtBu)2, bonded to 2 H and 2 N, and to N of the surface; its own record has a doubt; its sort is unchecked against measurements", "r²SCAN": 106.69, "HSE06": 106.75, "PBEsol": 106.6}, {"member": "β-Si₃N₄(0001) with 6.0 NH₂ and 6.0 NH per nm²", "note": "2p3/2 of Si in SiH2(NHtBu)2 (which has no bond to the surface), bonded to 2 H and 2 N; its sort is unchecked against measurements", "r²SCAN": 105.16, "HSE06": 105.19, "PBEsol": 105.08}], "agreement": {"margin": 0.1, "all methods": {"on_each_member's_sign": {"agree": 2, "disagree": 0}, "on_each_pair's_order": {"agree": 1, "disagree": 0}}, "HSE06 against r²SCAN": {"on_each_member's_sign": {"agree": 2, "disagree": 0}, "on_each_pair's_order": {"agree": 1, "disagree": 0}, "mean_difference": 0.045, "mean_absolute_difference_as_percent_of_the_mean_size": 0.0, "mean_absolute_difference_in_changes_between_members_as_percent_of_their_mean_size": 2.0}, "PBEsol against r²SCAN": {"on_each_member's_sign": {"agree": 2, "disagree": 0}, "on_each_pair's_order": {"agree": 1, "disagree": 0}, "mean_difference": -0.085, "mean_absolute_difference_as_percent_of_the_mean_size": 0.1, "mean_absolute_difference_in_changes_between_members_as_percent_of_their_mean_size": 0.7}}}, {"quantity": "shift from free SiH2(NHtBu)2's Si bonded to 2 H and 2 N, in eV", "methods_and_checks": ["Plane-wave PAW DFT in VASP 6.6.1, as the difference of total energies with and without a core hole, corrected on a surface for the hole's periodic images. Each functional takes the same structure, which r²SCAN+rVV10 in our DFT code relaxed, mostly from a learned potential's proposal. Each element's binding energies are tied to one measured line, so the functionals' agreement on their size shows little, and it's their changes between members that test them. The runs have a frozen core, and on our test molecules r²SCAN's 2p shifts of Al, Si, P and S were on average 6 to 7% larger than all-electron PySCF's, by up to 0.6 eV, and some metals' were off by as large a share or more. A small shift whose initial- and final-state parts nearly cancel can be off by a larger one. A member with unlike atoms of an element gives the sort that its note names. Unless the quantity names an element, that atom can be of another element from one member to the next, as the one that binds comes first. Outside metals each face has its own zero, its vacuum level, so a change of binding energy between faces includes that of their potentials, and spectra wouldn't show it as it stands. Members can differ in their site and coverage, and their own records have the known errors."], "members": [{"member": "bare β-Si₃N₄(0001)", "note": "2p3/2 of Si in SiH2(NHtBu)2, bonded to 2 H and 2 N, and to N of the surface; counted from free SiH2(NHtBu)2's Si bonded to 2 H and 2 N; its own record has a doubt; its sort is unchecked against measurements", "r²SCAN": 0.42, "HSE06": 0.44, "PBEsol": 0.39}, {"member": "β-Si₃N₄(0001) with 6.0 NH₂ and 6.0 NH per nm²", "note": "2p3/2 of Si in SiH2(NHtBu)2 (which has no bond to the surface), bonded to 2 H and 2 N; counted from free SiH2(NHtBu)2's Si bonded to 2 H and 2 N; its sort is unchecked against measurements", "r²SCAN": -1.11, "HSE06": -1.12, "PBEsol": -1.13}], "agreement": {"margin": 0.1, "all methods": {"on_each_member's_sign": {"agree": 2, "disagree": 0}, "on_each_pair's_order": {"agree": 1, "disagree": 0}}, "HSE06 against r²SCAN": {"on_each_member's_sign": {"agree": 2, "disagree": 0}, "on_each_pair's_order": {"agree": 1, "disagree": 0}, "mean_difference": 0.005, "mean_absolute_difference_as_percent_of_the_mean_size": 2.0, "mean_absolute_difference_in_changes_between_members_as_percent_of_their_mean_size": 2.0}, "PBEsol against r²SCAN": {"on_each_member's_sign": {"agree": 2, "disagree": 0}, "on_each_pair's_order": {"agree": 1, "disagree": 0}, "mean_difference": -0.025, "mean_absolute_difference_as_percent_of_the_mean_size": 3.3, "mean_absolute_difference_in_changes_between_members_as_percent_of_their_mean_size": 0.7}}}, {"quantity": "N 1s binding energy from the clean face's vacuum level, in eV", "methods_and_checks": ["Plane-wave PAW DFT in VASP 6.6.1, as the difference of total energies with and without a core hole, corrected on a surface for the hole's periodic images. Each functional takes the same structure, which r²SCAN+rVV10 in our DFT code relaxed, mostly from a learned potential's proposal. Each element's binding energies are tied to one measured line, so the functionals' agreement on their size shows little, and it's their changes between members that test them. The runs have a frozen core, and on our test molecules r²SCAN's 2p shifts of Al, Si, P and S were on average 6 to 7% larger than all-electron PySCF's, by up to 0.6 eV, and some metals' were off by as large a share or more. A small shift whose initial- and final-state parts nearly cancel can be off by a larger one. A member with unlike atoms of an element gives the sort that its note names. Unless the quantity names an element, that atom can be of another element from one member to the next, as the one that binds comes first. Outside metals each face has its own zero, its vacuum level, so a change of binding energy between faces includes that of their potentials, and spectra wouldn't show it as it stands. Members can differ in their site and coverage, and their own records have the known errors."], "members": [{"member": "bare β-Si₃N₄(0001)", "note": "1s of N in SiH2(NHtBu)2, bonded to H, C and Si, and to Si of the surface; the mean of 1 at 403.85 and 1 at 404.72 in r²SCAN; its own record has a doubt; its sort is unchecked against measurements", "r²SCAN": 404.28, "HSE06": 404.34, "PBEsol": 404.38}, {"member": "β-Si₃N₄(0001) with 6.0 NH₂ and 6.0 NH per nm²", "note": "1s of N in SiH2(NHtBu)2 (which has no bond to the surface), bonded to H, C and Si; its sort is unchecked against measurements", "r²SCAN": 402.19, "HSE06": 402.2, "PBEsol": 402.26}], "agreement": {"margin": 0.1, "all methods": {"on_each_member's_sign": {"agree": 2, "disagree": 0}, "on_each_pair's_order": {"agree": 1, "disagree": 0}}, "HSE06 against r²SCAN": {"on_each_member's_sign": {"agree": 2, "disagree": 0}, "on_each_pair's_order": {"agree": 1, "disagree": 0}, "mean_difference": 0.035, "mean_absolute_difference_as_percent_of_the_mean_size": 0.0, "mean_absolute_difference_in_changes_between_members_as_percent_of_their_mean_size": 2.4}, "PBEsol against r²SCAN": {"on_each_member's_sign": {"agree": 2, "disagree": 0}, "on_each_pair's_order": {"agree": 1, "disagree": 0}, "mean_difference": 0.085, "mean_absolute_difference_as_percent_of_the_mean_size": 0.0, "mean_absolute_difference_in_changes_between_members_as_percent_of_their_mean_size": 1.4}}}, {"quantity": "shift from free SiH2(NHtBu)2's N bonded to H, C and Si, in eV", "methods_and_checks": ["Plane-wave PAW DFT in VASP 6.6.1, as the difference of total energies with and without a core hole, corrected on a surface for the hole's periodic images. Each functional takes the same structure, which r²SCAN+rVV10 in our DFT code relaxed, mostly from a learned potential's proposal. Each element's binding energies are tied to one measured line, so the functionals' agreement on their size shows little, and it's their changes between members that test them. The runs have a frozen core, and on our test molecules r²SCAN's 2p shifts of Al, Si, P and S were on average 6 to 7% larger than all-electron PySCF's, by up to 0.6 eV, and some metals' were off by as large a share or more. A small shift whose initial- and final-state parts nearly cancel can be off by a larger one. A member with unlike atoms of an element gives the sort that its note names. Unless the quantity names an element, that atom can be of another element from one member to the next, as the one that binds comes first. Outside metals each face has its own zero, its vacuum level, so a change of binding energy between faces includes that of their potentials, and spectra wouldn't show it as it stands. Members can differ in their site and coverage, and their own records have the known errors."], "members": [{"member": "bare β-Si₃N₄(0001)", "note": "1s of N in SiH2(NHtBu)2, bonded to H, C and Si, and to Si of the surface; the mean of 1 at 0.28 and 1 at 1.18 in r²SCAN; counted from free SiH2(NHtBu)2's N bonded to H, C and Si; its own record has a doubt; its sort is unchecked against measurements", "r²SCAN": 0.73, "HSE06": 0.79, "PBEsol": 0.71}, {"member": "β-Si₃N₄(0001) with 6.0 NH₂ and 6.0 NH per nm²", "note": "1s of N in SiH2(NHtBu)2 (which has no bond to the surface), bonded to H, C and Si; counted from free SiH2(NHtBu)2's N bonded to H, C and Si; its sort is unchecked against measurements", "r²SCAN": -1.37, "HSE06": -1.36, "PBEsol": -1.4}], "agreement": {"margin": 0.1, "all methods": {"on_each_member's_sign": {"agree": 2, "disagree": 0}, "on_each_pair's_order": {"agree": 1, "disagree": 0}}, "HSE06 against r²SCAN": {"on_each_member's_sign": {"agree": 2, "disagree": 0}, "on_each_pair's_order": {"agree": 1, "disagree": 0}, "mean_difference": 0.035, "mean_absolute_difference_as_percent_of_the_mean_size": 3.3, "mean_absolute_difference_in_changes_between_members_as_percent_of_their_mean_size": 2.4}, "PBEsol against r²SCAN": {"on_each_member's_sign": {"agree": 2, "disagree": 0}, "on_each_pair's_order": {"agree": 1, "disagree": 0}, "mean_difference": -0.025, "mean_absolute_difference_as_percent_of_the_mean_size": 2.4, "mean_absolute_difference_in_changes_between_members_as_percent_of_their_mean_size": 0.5}}}, {"quantity": "C 1s binding energy from the clean face's vacuum level, in eV", "methods_and_checks": ["Plane-wave PAW DFT in VASP 6.6.1, as the difference of total energies with and without a core hole, corrected on a surface for the hole's periodic images. Each functional takes the same structure, which r²SCAN+rVV10 in our DFT code relaxed, mostly from a learned potential's proposal. Each element's binding energies are tied to one measured line, so the functionals' agreement on their size shows little, and it's their changes between members that test them. The runs have a frozen core, and on our test molecules r²SCAN's 2p shifts of Al, Si, P and S were on average 6 to 7% larger than all-electron PySCF's, by up to 0.6 eV, and some metals' were off by as large a share or more. A small shift whose initial- and final-state parts nearly cancel can be off by a larger one. A member with unlike atoms of an element gives the sort that its note names. Unless the quantity names an element, that atom can be of another element from one member to the next, as the one that binds comes first. Outside metals each face has its own zero, its vacuum level, so a change of binding energy between faces includes that of their potentials, and spectra wouldn't show it as it stands. Members can differ in their site and coverage, and their own records have the known errors."], "members": [{"member": "bare β-Si₃N₄(0001)", "note": "1s of C in SiH2(NHtBu)2, bonded to N and 3 C; the mean of 1 at 291.63 and 1 at 292.10 in r²SCAN; its own record has a doubt; its sort is unchecked against measurements", "r²SCAN": 291.86, "HSE06": 291.94, "PBEsol": 291.94}, {"member": "β-Si₃N₄(0001) with 6.0 NH₂ and 6.0 NH per nm²", "note": "1s of C in SiH2(NHtBu)2 (which has no bond to the surface), bonded to N and 3 C; its sort is unchecked against measurements", "r²SCAN": 290.32, "HSE06": 290.38, "PBEsol": 290.39}], "agreement": {"margin": 0.1, "all methods": {"on_each_member's_sign": {"agree": 2, "disagree": 0}, "on_each_pair's_order": {"agree": 1, "disagree": 0}}, "HSE06 against r²SCAN": {"on_each_member's_sign": {"agree": 2, "disagree": 0}, "on_each_pair's_order": {"agree": 1, "disagree": 0}, "mean_difference": 0.07, "mean_absolute_difference_as_percent_of_the_mean_size": 0.0, "mean_absolute_difference_in_changes_between_members_as_percent_of_their_mean_size": 1.3}, "PBEsol against r²SCAN": {"on_each_member's_sign": {"agree": 2, "disagree": 0}, "on_each_pair's_order": {"agree": 1, "disagree": 0}, "mean_difference": 0.075, "mean_absolute_difference_as_percent_of_the_mean_size": 0.0, "mean_absolute_difference_in_changes_between_members_as_percent_of_their_mean_size": 0.6}}}, {"quantity": "shift from free SiH2(NHtBu)2's C bonded to N and 3 C, in eV", "methods_and_checks": ["Plane-wave PAW DFT in VASP 6.6.1, as the difference of total energies with and without a core hole, corrected on a surface for the hole's periodic images. Each functional takes the same structure, which r²SCAN+rVV10 in our DFT code relaxed, mostly from a learned potential's proposal. Each element's binding energies are tied to one measured line, so the functionals' agreement on their size shows little, and it's their changes between members that test them. The runs have a frozen core, and on our test molecules r²SCAN's 2p shifts of Al, Si, P and S were on average 6 to 7% larger than all-electron PySCF's, by up to 0.6 eV, and some metals' were off by as large a share or more. A small shift whose initial- and final-state parts nearly cancel can be off by a larger one. A member with unlike atoms of an element gives the sort that its note names. Unless the quantity names an element, that atom can be of another element from one member to the next, as the one that binds comes first. Outside metals each face has its own zero, its vacuum level, so a change of binding energy between faces includes that of their potentials, and spectra wouldn't show it as it stands. Members can differ in their site and coverage, and their own records have the known errors."], "members": [{"member": "bare β-Si₃N₄(0001)", "note": "1s of C in SiH2(NHtBu)2, bonded to N and 3 C; the mean of 1 at 0.20 and 1 at 0.72 in r²SCAN; counted from free SiH2(NHtBu)2's C bonded to N and 3 C; its own record has a doubt; its sort is unchecked against measurements", "r²SCAN": 0.46, "HSE06": 0.47, "PBEsol": 0.43}, {"member": "β-Si₃N₄(0001) with 6.0 NH₂ and 6.0 NH per nm²", "note": "1s of C in SiH2(NHtBu)2 (which has no bond to the surface), bonded to N and 3 C; counted from free SiH2(NHtBu)2's C bonded to N and 3 C; its sort is unchecked against measurements", "r²SCAN": -1.08, "HSE06": -1.08, "PBEsol": -1.12}], "agreement": {"margin": 0.1, "all methods": {"on_each_member's_sign": {"agree": 2, "disagree": 0}, "on_each_pair's_order": {"agree": 1, "disagree": 0}}, "HSE06 against r²SCAN": {"on_each_member's_sign": {"agree": 2, "disagree": 0}, "on_each_pair's_order": {"agree": 1, "disagree": 0}, "mean_difference": 0.005, "mean_absolute_difference_as_percent_of_the_mean_size": 0.6, "mean_absolute_difference_in_changes_between_members_as_percent_of_their_mean_size": 0.6}, "PBEsol against r²SCAN": {"on_each_member's_sign": {"agree": 2, "disagree": 0}, "on_each_pair's_order": {"agree": 1, "disagree": 0}, "mean_difference": -0.035, "mean_absolute_difference_as_percent_of_the_mean_size": 4.5, "mean_absolute_difference_in_changes_between_members_as_percent_of_their_mean_size": 0.6}}}, {"quantity": "shift from free SiH2(NHtBu)2's C bonded to 3 H and C, in eV", "methods_and_checks": ["Plane-wave PAW DFT in VASP 6.6.1, as the difference of total energies with and without a core hole, corrected on a surface for the hole's periodic images. Each functional takes the same structure, which r²SCAN+rVV10 in our DFT code relaxed, mostly from a learned potential's proposal. Each element's binding energies are tied to one measured line, so the functionals' agreement on their size shows little, and it's their changes between members that test them. The runs have a frozen core, and on our test molecules r²SCAN's 2p shifts of Al, Si, P and S were on average 6 to 7% larger than all-electron PySCF's, by up to 0.6 eV, and some metals' were off by as large a share or more. A small shift whose initial- and final-state parts nearly cancel can be off by a larger one. A member with unlike atoms of an element gives the sort that its note names. Unless the quantity names an element, that atom can be of another element from one member to the next, as the one that binds comes first. Outside metals each face has its own zero, its vacuum level, so a change of binding energy between faces includes that of their potentials, and spectra wouldn't show it as it stands. Members can differ in their site and coverage, and their own records have the known errors."], "members": [{"member": "bare β-Si₃N₄(0001)", "note": "1s of C in SiH2(NHtBu)2, bonded to 3 H and C; the mean of 1 at -0.52 and 5 at 0.38 in r²SCAN; counted from free SiH2(NHtBu)2's C bonded to 3 H and C; its own record has a doubt; its sort is unchecked against measurements", "r²SCAN": 0.23, "HSE06": 0.24, "PBEsol": 0.21}, {"member": "β-Si₃N₄(0001) with 6.0 NH₂ and 6.0 NH per nm²", "note": "1s of C in SiH2(NHtBu)2 (which has no bond to the surface), bonded to 3 H and C; counted from free SiH2(NHtBu)2's C bonded to 3 H and C; its sort is unchecked against measurements", "r²SCAN": -1.19, "HSE06": -1.19, "PBEsol": -1.21}], "agreement": {"margin": 0.1, "all methods": {"on_each_member's_sign": {"agree": 2, "disagree": 0}, "on_each_pair's_order": {"agree": 1, "disagree": 0}}, "HSE06 against r²SCAN": {"on_each_member's_sign": {"agree": 2, "disagree": 0}, "on_each_pair's_order": {"agree": 1, "disagree": 0}, "mean_difference": 0.005, "mean_absolute_difference_as_percent_of_the_mean_size": 0.7, "mean_absolute_difference_in_changes_between_members_as_percent_of_their_mean_size": 0.7}, "PBEsol against r²SCAN": {"on_each_member's_sign": {"agree": 2, "disagree": 0}, "on_each_pair's_order": {"agree": 1, "disagree": 0}, "mean_difference": -0.02, "mean_absolute_difference_as_percent_of_the_mean_size": 2.8, "mean_absolute_difference_in_changes_between_members_as_percent_of_their_mean_size": 0.0}}}]}